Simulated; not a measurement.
{"material": "amorphous SiO₂/largely crystalline HfO₂ with an oxide layer of 50% Ga and 50% Sn", "family": "dipole layers between amorphous silica and largely crystalline hafnia", "design": {"dopant": "Sn", "codopant": "Ga", "share": 50}, "added_cations_1e14_per_cm2": {"Ga": 3.63, "Sn": 3.63}, "method": "Learned potentials made this structure. NEP89 quenched the two films, and PET-MAD relaxed them, and then, with every mass set to 25 u, melted the middle of the stack at 5000 K, held it at 3200 K for 4.5 ps, cooled it to 1400 K in 9 ps and then to 100 K, and relaxed it. r²SCAN at 500 eV (PAW, Γ point, dipole correction) then relaxed it for up to 12 steps, towards 0.12 eV/Å. Atoms tagged 0 stayed where the potentials put them, and those tagged 2 moved as one body. The undoped stacks' and crystalline oxides' values were calculated beforehand in the DFT code, with the same PAW files. A threshold shift is the vacuum step of a blank, which is the same stack with a layer of HfO₂, less this stack's.", "check_against_measurements": "This method missed its check: for six elements, differences between mean shifts were 0.32 V off, where 0.25 was allowed and predicting no change gives 0.44. That supports a large change's direction, and not its size. The other quantities are unchecked. No measured shift was compared for Ga. No measured shift was compared for Sn.", "limits": "There is no silicon channel, gate metal or fixed charge, and the layer was put at the interface by hand. The potentials have no explicit long-range electrostatics. PET-MAD's energies favour large dipoles more than r²SCAN's do, so it probably exaggerates differences between layers. The slab's free faces can set its gap. The melt's height is fixed by an assumed volume for each oxide, which the added thickness mostly repeats.", "note": "This is one small glass. Its step scatters from glass to glass by 0.6 to 1.2 V, depending on the layer, so only the mean of many is a prediction. A state's shares are as the DFT code divides it among the atoms, and another division would give other shares.", "zero_of_the_shifts": "The blank only adds HfO₂ to HfO₂, which should shift nothing, yet its vacuum step lies 0.26 ± 0.05 V from that of the stack with no layer, for an unknown cause. So the zero of these shifts is unsure by about that much, and those from the blank were mostly more negative than the measured ones.", "threshold_shift_of_all_cells_V": {"mean": 0.035, "standard_error": 0.071, "cells": 122, "mean_from_the_stack_with_no_layer": 0.296}, "r2SCAN": {"vacuum_step_hafnia_less_silica_eV": -2.368, "slab_gap_eV": 3.19, "highest_filled_state_shares": {"O": 0.95, "Si": 0.01, "Hf": 0.01, "Ga": 0.01, "Sn": 0.02}, "lowest_empty_state_shares": {"O": 0.57, "Si": 0.02, "Hf": 0.07, "Ga": 0.04, "Sn": 0.3}, "threshold_shift_V": 0.539, "largest_force_left_eV_per_angstrom": 0.113, "dopants": {"Ga": {"effective_coordination_number": 4.35, "oxygen_bond_angstrom": 1.902, "share_of_its_oxygens_on_Si": 0.53, "share_of_its_oxygens_on_Hf": 0.41}, "Sn": {"effective_coordination_number": 4.73, "oxygen_bond_angstrom": 1.997, "share_of_its_oxygens_on_Si": 0.33, "share_of_its_oxygens_on_Hf": 0.56}}, "Si_O_Si_bridges": 40, "oxygens_on_one_Si": 16, "O_O_bonds": 0}, "structure_from_the_learned_potentials": {"cell_angstrom": [10.5, 10.5, 29.0], "elements": "O O Si O O Si O O O O Si Si O Si O O Si Si Si O Si O O O Si Si O O O O Si Si O O O O Si O O O O O Si O Si Si O Si O O O O Si O O O O O O O O Si O Si Si Si O O Si O O O O O Hf O O O O O O Hf Hf Hf Hf O Hf Hf O O O O O O O Hf O Hf O O O O O O Hf O Hf Hf O O Hf O Hf O O O O O Hf Hf Hf O O Hf O O O Hf O O O Hf Hf O O Hf O O O O Hf Hf O O O O Ga Sn O O O O Sn O Ga Sn O O Ga Ga O O Sn O O O", "tags": "1001110011011110011100101001010001101000000101000011000101100111111101012112212121111221111122222121122112221122212211111111222211122122121122221111111111111111111111", "positions_angstrom": [[8.382, 6.541, 12.94], [4.109, 6.675, 7.417], [1.584, 4.051, 7.94], [8.993, 1.002, 10.783], [4.992, 3.598, 10.534], [2.287, 4.569, 13.258], [2.352, 7.379, 5.664], [8.678, 5.124, 7.557], [2.867, 1.952, 9.934], [8.842, 3.416, 9.686], [1.629, 8.667, 6.384], [9.448, 2.54, 10.957], [9.573, 9.2, 12.048], [1.617, 8.925, 9.557], [5.244, 9.905, 13.797], [1.655, 8.47, 8.01], [7.398, 9.168, 8.473], [4.628, 0.992, 13.878], [5.38, 2.168, 11.23], [2.495, 3.534, 12.05], [3.836, 0.393, 6.242], [2.869, 3.189, 7.472], [5.877, 1.634, 14.74], [0.127, 3.354, 7.776], [2.94, 6.943, 11.405], [7.943, 5.652, 6.193], [7.91, 9.407, 5.373], [0.196, 9.675, 9.8], [6.96, 10.434, 7.553], [1.782, 7.599, 10.475], [5.672, 6.67, 7.837], [6.789, 10.482, 5.932], [5.194, 10.15, 5.692], [2.905, 9.875, 9.843], [3.215, 7.985, 15.135], [5.534, 3.272, 6.598], [9.332, 9.948, 10.656], [0.074, 8.82, 5.896], [6.182, 8.06, 8.532], [6.534, 6.389, 6.505], [7.602, 4.289, 5.321], [2.514, 9.981, 5.99], [3.943, 3.288, 6.242], [5.177, 0.95, 10.148], [9.007, 8.393, 6.099], [1.669, 7.886, 15.572], [3.984, 0.674, 7.847], [2.973, 6.073, 6.411], [8.116, 2.613, 7.224], [3.692, 1.853, 5.488], [9.374, 2.664, 19.971], [1.818, 4.306, 9.538], [9.042, 3.619, 8.072], [3.614, 4.779, 5.588], [7.008, 1.477, 5.288], [6.312, 5.671, 11.56], [8.846, 6.849, 5.546], [2.219, 6.02, 12.552], [5.977, 7.155, 13.874], [8.65, 8.45, 7.697], [5.913, 5.393, 8.805], [3.732, 0.703, 9.436], [6.83, 2.327, 11.823], [6.834, 6.031, 13.057], [1.96, 3.082, 10.594], [5.324, 5.173, 10.355], [6.883, 4.659, 13.98], [3.958, 6.04, 10.501], [7.038, 2.917, 6.058], [7.965, 9.4, 9.946], [1.665, 5.462, 7.162], [3.733, 8.115, 12.142], [0.449, 6.02, 23.706], [6.864, 2.488, 19.233], [0.194, 2.56, 18.243], [8.09, 7.761, 21.697], [5.369, 0.765, 21.892], [8.305, 0.698, 13.78], [8.134, 2.509, 23.652], [4.004, 9.525, 20.065], [0.444, 2.52, 23.711], [2.12, 0.743, 16.242], [2.624, 7.892, 19.644], [7.536, 7.669, 16.62], [5.086, 6.107, 18.256], [0.442, 9.522, 23.712], [6.842, 4.26, 23.279], [2.21, 4.476, 16.176], [9.198, 9.395, 20.026], [1.362, 6.436, 16.372], [6.6, 10.159, 19.353], [3.62, 6.031, 20.003], [8.09, 4.258, 21.694], [8.134, 9.506, 23.657], [5.369, 4.265, 21.889], [1.592, 7.771, 23.283], [0.119, 0.768, 21.895], [2.753, 0.816, 19.566], [2.84, 7.776, 21.696], [3.99, 2.49, 20.02], [0.97, 4.66, 18.751], [8.089, 0.757, 21.699], [5.369, 7.768, 21.891], [1.509, 2.473, 19.793], [2.8, 4.074, 19.548], [0.117, 7.77, 21.896], [4.254, 2.516, 22.178], [6.84, 7.761, 23.282], [9.074, 6.096, 19.845], [8.231, 8.763, 15.025], [1.59, 0.77, 23.286], [8.139, 6.005, 23.652], [9.505, 2.515, 22.18], [2.279, 2.66, 17.074], [5.693, 2.514, 23.706], [2.885, 9.522, 23.656], [3.99, 7.854, 18.083], [1.495, 9.607, 19.88], [7.773, 4.168, 19.614], [0.078, 9.477, 18.425], [10.227, 5.96, 17.781], [8.485, 2.966, 15.13], [1.187, 0.721, 18.13], [8.001, 0.941, 19.575], [2.84, 4.268, 21.693], [2.89, 6.02, 23.647], [2.887, 2.523, 23.655], [9.507, 6.014, 22.18], [0.67, 7.952, 14.302], [3.261, 0.875, 14.675], [9.12, 7.972, 17.819], [9.503, 9.517, 22.183], [6.838, 0.76, 23.283], [6.631, 7.694, 18.572], [5.696, 6.014, 23.703], [4.257, 6.017, 22.174], [1.307, 9.181, 16.572], [0.119, 4.265, 21.895], [0.887, 7.443, 18.77], [0.157, 3.962, 16.56], [1.594, 4.268, 23.281], [4.252, 9.518, 22.182], [5.692, 9.513, 23.71], [2.84, 0.774, 21.7], [9.26, 3.097, 12.479], [9.311, 0.78, 18.07], [4.437, 8.157, 13.773], [6.966, 10.38, 14.856], [8.538, 4.466, 17.775], [3.736, 0.317, 17.772], [6.28, 9.389, 16.507], [3.336, 4.541, 14.52], [7.755, 4.661, 15.811], [3.629, 4.816, 17.699], [8.169, 7.78, 19.719], [5.169, 9.511, 18.26], [8.943, 6.274, 15.95], [0.499, 1.408, 15.405], [7.757, 2.437, 13.368], [10.312, 2.966, 14.831], [0.536, 2.418, 10.767], [0.966, 4.245, 14.188], [9.399, 8.061, 13.562], [6.345, 5.933, 16.62], [6.162, 5.258, 19.583], [4.403, 1.72, 12.476]]}, "structure_after_r2SCAN": {"cell_angstrom": [10.5, 10.5, 29.0], "elements": "O O Si O O Si O O O O Si Si O Si O O Si Si Si O Si O O O Si Si O O O O Si Si O O O O Si O O O O O Si O Si Si O Si O O O O Si O O O O O O O O Si O Si Si Si O O Si O O O O O Hf O O O O O O Hf Hf Hf Hf O Hf Hf O O O O O O O Hf O Hf O O O O O O Hf O Hf Hf O O Hf O Hf O O O O O Hf Hf Hf O O Hf O O O Hf O O O Hf Hf O O Hf O O O O Hf Hf O O O O Ga Sn O O O O Sn O Ga Sn O O Ga Ga O O Sn O O O", "tags": "1001110011011110011100101001010001101000000101000011000101100111111101012112212121111221111122222121122112221122212211111111222211122122121122221111111111111111111111", "positions_angstrom": [[8.256, 6.532, 12.705], [4.109, 6.675, 7.417], [1.584, 4.051, 7.94], [9.003, 1.048, 10.784], [4.865, 3.605, 10.383], [2.294, 4.612, 13.126], [2.352, 7.379, 5.664], [8.678, 5.124, 7.557], [2.757, 1.886, 9.903], [8.867, 3.454, 9.701], [1.629, 8.667, 6.384], [9.425, 2.578, 10.977], [9.55, 9.236, 12.025], [1.58, 8.963, 9.534], [5.209, 9.939, 13.621], [1.655, 8.47, 8.01], [7.398, 9.168, 8.473], [4.57, 1.003, 13.722], [5.352, 2.22, 11.084], [2.62, 3.564, 11.972], [3.836, 0.393, 6.242], [2.869, 3.189, 7.472], [5.814, 1.692, 14.566], [0.127, 3.354, 7.776], [2.898, 6.962, 11.289], [7.943, 5.652, 6.193], [7.91, 9.407, 5.373], [0.185, 9.756, 9.768], [6.96, 10.434, 7.553], [1.686, 7.656, 10.476], [5.672, 6.67, 7.837], [6.789, 10.482, 5.932], [5.194, 10.15, 5.692], [2.905, 9.849, 9.844], [3.132, 8.061, 14.964], [5.534, 3.272, 6.598], [9.322, 9.989, 10.635], [0.074, 8.82, 5.896], [6.182, 8.06, 8.532], [6.534, 6.389, 6.505], [7.602, 4.289, 5.321], [2.514, 9.981, 5.99], [3.943, 3.288, 6.242], [5.162, 0.959, 10.074], [9.007, 8.393, 6.099], [1.576, 7.912, 15.35], [3.984, 0.674, 7.847], [2.973, 6.073, 6.411], [8.116, 2.613, 7.224], [3.692, 1.853, 5.488], [9.131, 2.725, 19.699], [1.785, 4.29, 9.535], [9.042, 3.619, 8.072], [3.614, 4.779, 5.588], [7.008, 1.477, 5.288], [6.068, 5.704, 11.534], [8.846, 6.849, 5.546], [2.179, 6.051, 12.432], [5.969, 7.167, 13.904], [8.65, 8.45, 7.697], [5.913, 5.393, 8.805], [3.699, 0.683, 9.414], [6.806, 2.51, 11.638], [6.722, 6.039, 12.96], [1.957, 3.079, 10.586], [5.189, 5.182, 10.266], [6.792, 4.63, 13.826], [3.822, 6.045, 10.312], [7.038, 2.917, 6.058], [7.952, 9.443, 9.942], [1.665, 5.462, 7.162], [3.818, 8.053, 12.004], [0.187, 6.096, 23.413], [6.653, 2.605, 18.853], [-0.052, 2.637, 17.913], [7.827, 7.837, 21.404], [5.107, 0.842, 21.599], [8.149, 0.788, 13.517], [7.872, 2.585, 23.359], [3.776, 9.585, 19.77], [0.182, 2.596, 23.418], [1.887, 0.781, 15.929], [2.406, 7.966, 19.355], [7.297, 7.657, 16.316], [4.863, 6.13, 18.012], [0.18, 9.598, 23.42], [6.58, 4.336, 22.986], [1.998, 4.479, 15.946], [8.95, 9.468, 19.722], [1.247, 6.486, 16.16], [6.339, 10.298, 19.005], [3.399, 6.107, 19.728], [7.827, 4.334, 21.401], [7.872, 9.582, 23.365], [5.106, 4.341, 21.596], [1.329, 7.847, 22.99], [-0.143, 0.844, 21.602], [2.504, 0.886, 19.245], [2.577, 7.853, 21.404], [3.744, 2.548, 19.738], [0.762, 4.732, 18.492], [7.827, 0.833, 21.406], [5.106, 7.845, 21.598], [1.261, 2.522, 19.472], [2.558, 4.131, 19.281], [-0.145, 7.846, 21.604], [3.991, 2.592, 21.885], [6.578, 7.837, 22.989], [8.856, 6.174, 19.614], [8.173, 8.805, 14.833], [1.327, 0.846, 22.994], [7.876, 6.081, 23.359], [9.243, 2.591, 21.888], [2.05, 2.667, 16.823], [5.43, 2.59, 23.413], [2.623, 9.598, 23.364], [3.772, 7.885, 17.793], [1.264, 9.683, 19.571], [7.561, 4.255, 19.349], [-0.156, 9.536, 18.128], [10.071, 6.031, 17.496], [8.345, 2.934, 15.025], [0.924, 0.771, 17.801], [7.758, 1.043, 19.258], [2.578, 4.344, 21.4], [2.628, 6.096, 23.354], [2.625, 2.6, 23.362], [9.245, 6.09, 21.887], [0.629, 7.894, 14.042], [3.199, 0.876, 14.491], [8.882, 7.989, 17.538], [9.241, 9.593, 21.891], [6.576, 0.836, 22.991], [6.389, 7.775, 18.277], [5.434, 6.09, 23.41], [3.995, 6.093, 21.882], [1.11, 9.216, 16.288], [-0.143, 4.341, 21.602], [0.667, 7.524, 18.498], [-0.034, 4.049, 16.279], [1.332, 4.344, 22.988], [3.99, 9.594, 21.889], [5.43, 9.59, 23.417], [2.578, 0.85, 21.407], [9.167, 3.12, 12.538], [9.051, 0.855, 17.747], [4.415, 8.19, 13.66], [6.935, 10.43, 14.679], [8.426, 4.543, 17.565], [3.497, 0.344, 17.481], [6.118, 9.41, 16.233], [3.286, 4.627, 14.416], [7.658, 4.64, 15.659], [3.429, 4.822, 17.477], [7.947, 7.838, 19.415], [4.942, 9.548, 17.952], [8.775, 6.308, 15.638], [0.371, 1.476, 14.971], [7.466, 2.535, 13.316], [10.111, 2.951, 14.258], [0.523, 2.523, 10.966], [0.932, 4.236, 13.969], [9.32, 7.972, 13.424], [6.196, 5.865, 16.448], [5.973, 5.378, 19.366], [4.41, 1.76, 12.34]]}, "run_times": ["melt and quench of 2 cells with the learned potential PET-MAD, 64 runs (166 atoms): 2,485 to 5,979 s each on 4 vCPUs (AMD EPYC, Intel Xeon).", "r²SCAN relaxation, 128 runs (166 atoms): 150 to 1,558 s each on 16 vCPUs (AMD EPYC, Intel Xeon).", "HSE06 single point, 4 runs (166 atoms): 434 to 637 s each on 16 vCPUs (AMD EPYC)."]}